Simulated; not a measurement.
{"formula": "Na2PtH4", "space_group": "I4/mmm", "property": "refractive index and optical absorption", "method": {"name": "r²SCAN by independent particles, moved to HSE06's gap, without excitons, local fields, phonons or spin–orbit coupling", "program": "dft", "known_error": "In our tests on 54 crystals with direct gaps over 1.2 eV, it missed the refractive index measured below the gap by 3% on average, while Abbe numbers were about a quarter too high, and absorption near the edge was often only half the measured."}, "notes": ["If p, d or f levels of Pt form a band edge, spin–orbit coupling mixes them, which can shrink the spread between polarisations.", "The onsets share the error of HSE06's gap. In our tests on nine compounds of Pd, Pt or Ir without moments, none an oxide, fluoride or chloride, HSE06 missed the measured gap by 0.3 eV on average, either way.", "Coordinates of k are in the reciprocal axes of the conventional cell.", "The remaining notes are on the crystal's structure and ground state.", "The gap in r²SCAN is typically 20 to 30% too narrow, by our tests.", "With spin–orbit coupling a gap in r²SCAN is usually too narrow, so it needn't be nearer the real one than the gap without."], "caution": "Some of these results are doubtful; see the notes after them.", "values": {"refractive_index_at_long_wavelengths": 1.89, "electronic_permittivity": 3.59, "refractive_index_at_589_nm": 1.97, "refractive_index_at_589_nm_by_polarisation": {"across c": 1.96, "along c": 2.01}, "birefringence_at_long_wavelengths": 0.003, "birefringence_at_589_nm": 0.051, "abbe_number": 14, "onset_of_direct_absorption_at_1_per_μm_eV": 3.25, "onset_above_band_gap_eV": 0.03, "onset_of_direct_absorption_at_10_per_μm_eV": 3.97, "direct_absorption_at_589_nm_per_μm": 0, "efficiency_of_an_ideal_solar_cell_0.5_μm_thick_by_direct_absorption_percent": 2.5}, "structure": {"cell": {"a": 5.209, "c": 6.627}, "sites": [["Na", "4d", 0, 0.5, 0.25], ["Pt", "2a", 0, 0, 0], ["H", "8h", 0.2231, 0.2231, 0]], "relaxed_in": "r²SCAN", "starting_structure": "a measured one, of the deuterated compound, from the Crystallography Open Database"}, "ground_state": {"method": "r²SCAN", "program": "dft", "energy_above_hull_meV_per_atom": 0, "magnetic_order": "none"}, "notes_on_the_results": {"notes": ["Every transition is moved up by 0.65 eV, which makes the least direct gap 3.24 eV, as in HSE06. That is also its band gap, to within 0.02 eV.", "The transition across r²SCAN's least direct gap, at the zone-boundary point k = (0, 0, 1), is allowed: its Kane energy 2|p|²/m is 1.59 eV, as a mean over polarisations (0.00 across c and 4.8 along c).", "Some polarisation reaches 1 per μm at 3.24 eV, and at 3.77 eV all of them do, a spread of 0.53 eV. By axis, it is first reached at 3.77 eV across c and 3.24 eV along c.", "Up to 10 eV, the mean ε₂, smoothed, has peaks of 3.9 at 5.8 eV, 3.8 at 7.2 eV and 3.7 at 8.8 eV.", "Spin–orbit coupling, which is left out, narrows the least direct gap by 0.29 eV, and may move the onsets by as much."]}, "run_times": {"this_property": ["HSE06 single point with band energies (7 atoms, 5×5×5 k-mesh, bands at 5 k-points): 10 s on 16 vCPUs (AMD EPYC).", "r²SCAN single point with independent-particle optics, 2 runs (7 atoms, 192 k-points): 5 s (1 k-point for the optics, 17 empty bands) and 17 s (26 empty bands) on 4 vCPUs (AMD EPYC).", "Together these used 4.1 vCPU-minutes."]}}